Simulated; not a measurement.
{"series": "A free film of a compound in the phase monoclinic (P2₁/c) with (110) faces, 8 layers of cations thick, at its crystal's own lattice, with 1 × (3 O replaced by 2 N) on each face of the cell", "what_changes": "the compound", "about": "These values are gathered from the members' own records, and the series may have further members that aren't given here. A pair of members is compared in the methods that have both. The methods disagree on it if two put it in opposite orders, each by more than any stated margin, and it's otherwise too close to tell if one is within that margin. Signs are counted likewise. A percentage is null where the mean size is within the margin. Agreement between methods doesn't show that they're right.", "quantities": [{"quantity": "the mean surface energy of its two faces, against free NH3 and H2O at 0 K, in J/m²", "methods_and_checks": ["Single points, in VASP unless another code is named, on r²SCAN+rVV10 structures that the learned potential PET-MAD searched, at 0 K with static nuclei. One-shot HSE06 is HSE06's energy and levels on r²SCAN+rVV10's orbitals, without self-consistency. It hasn't been checked against measurements. A search with twice the effort, from another seed, found a lower form, by over 0.02 J/m², in 3 of 34 films with an ending or moved ions that keep their phase. The largest gain was 0.09 J/m², or 8% of their mean surface energy. The records give the forms so found, but a film with no such start may have missed as much."], "members": [{"member": "HfO2", "r²SCAN+rVV10": 4.081, "r²SCAN": 3.802, "PBEsol": 3.483, "LDA": 3.852, "one-shot HSE06": 3.466, "HSE06": 3.459}, {"member": "ZrO2", "r²SCAN+rVV10": 3.793, "r²SCAN": 3.525, "PBEsol": 3.22, "LDA": 3.627, "one-shot HSE06": 3.232, "HSE06": 3.234}, {"member": "Hf0.5Zr0.5O2", "r²SCAN+rVV10": 3.93, "r²SCAN": 3.649, "PBEsol": 3.328, "LDA": 3.736, "one-shot HSE06": 3.324, "HSE06": 3.321}], "agreement": {"margin": 0.02, "all methods": {"on_each_member's_sign": {"agree": 3, "disagree": 0}, "on_each_pair's_order": {"agree": 3, "disagree": 0}}, "r²SCAN against r²SCAN+rVV10": {"on_each_member's_sign": {"agree": 3, "disagree": 0}, "on_each_pair's_order": {"agree": 3, "disagree": 0}, "mean_difference": -0.276, "mean_absolute_difference_as_percent_of_the_mean_size": 7.0, "mean_absolute_difference_in_changes_between_members_as_percent_of_their_mean_size": 4.5}, "PBEsol against r²SCAN+rVV10": {"on_each_member's_sign": {"agree": 3, "disagree": 0}, "on_each_pair's_order": {"agree": 3, "disagree": 0}, "mean_difference": -0.591, "mean_absolute_difference_as_percent_of_the_mean_size": 15.0, "mean_absolute_difference_in_changes_between_members_as_percent_of_their_mean_size": 10.1}, "LDA against r²SCAN+rVV10": {"on_each_member's_sign": {"agree": 3, "disagree": 0}, "on_each_pair's_order": {"agree": 3, "disagree": 0}, "mean_difference": -0.196, "mean_absolute_difference_as_percent_of_the_mean_size": 5.0, "mean_absolute_difference_in_changes_between_members_as_percent_of_their_mean_size": 21.9}, "one-shot HSE06 against r²SCAN+rVV10": {"on_each_member's_sign": {"agree": 3, "disagree": 0}, "on_each_pair's_order": {"agree": 3, "disagree": 0}, "mean_difference": -0.594, "mean_absolute_difference_as_percent_of_the_mean_size": 15.1, "mean_absolute_difference_in_changes_between_members_as_percent_of_their_mean_size": 18.8}, "HSE06 against r²SCAN+rVV10": {"on_each_member's_sign": {"agree": 3, "disagree": 0}, "on_each_pair's_order": {"agree": 3, "disagree": 0}, "mean_difference": -0.597, "mean_absolute_difference_as_percent_of_the_mean_size": 15.2, "mean_absolute_difference_in_changes_between_members_as_percent_of_their_mean_size": 21.9}}}, {"quantity": "the film's energy over the compound's usual crystal, against free NH3 and H2O at 0 K, in meV per cation", "methods_and_checks": ["Single points, in VASP unless another code is named, on r²SCAN+rVV10 structures that the learned potential PET-MAD searched, at 0 K with static nuclei. One-shot HSE06 is HSE06's energy and levels on r²SCAN+rVV10's orbitals, without self-consistency. It hasn't been checked against measurements. A search with twice the effort, from another seed, found a lower form, by over 0.02 J/m², in 3 of 34 films with an ending or moved ions that keep their phase. The largest gain was 0.09 J/m², or 8% of their mean surface energy. The records give the forms so found, but a film with no such start may have missed as much."], "members": [{"member": "HfO2", "r²SCAN+rVV10": 1205.9, "r²SCAN": 1123.5, "PBEsol": 1029.0, "LDA": 1138.3, "one-shot HSE06": 1024.1, "HSE06": 1022.2}, {"member": "ZrO2", "r²SCAN+rVV10": 1140.3, "r²SCAN": 1059.7, "PBEsol": 968.0, "LDA": 1090.5, "one-shot HSE06": 971.7, "HSE06": 972.3}, {"member": "Hf0.5Zr0.5O2", "r²SCAN+rVV10": 1171.6, "r²SCAN": 1087.8, "PBEsol": 991.9, "LDA": 1113.8, "one-shot HSE06": 990.7, "HSE06": 989.9}], "agreement": {"margin": 3.0, "all methods": {"on_each_member's_sign": {"agree": 3, "disagree": 0}, "on_each_pair's_order": {"agree": 3, "disagree": 0}}, "r²SCAN against r²SCAN+rVV10": {"on_each_member's_sign": {"agree": 3, "disagree": 0}, "on_each_pair's_order": {"agree": 3, "disagree": 0}, "mean_difference": -82.3, "mean_absolute_difference_as_percent_of_the_mean_size": 7.0, "mean_absolute_difference_in_changes_between_members_as_percent_of_their_mean_size": 4.9}, "PBEsol against r²SCAN+rVV10": {"on_each_member's_sign": {"agree": 3, "disagree": 0}, "on_each_pair's_order": {"agree": 3, "disagree": 0}, "mean_difference": -176.0, "mean_absolute_difference_as_percent_of_the_mean_size": 15.0, "mean_absolute_difference_in_changes_between_members_as_percent_of_their_mean_size": 11.3}, "LDA against r²SCAN+rVV10": {"on_each_member's_sign": {"agree": 3, "disagree": 0}, "on_each_pair's_order": {"agree": 3, "disagree": 0}, "mean_difference": -58.4, "mean_absolute_difference_as_percent_of_the_mean_size": 5.0, "mean_absolute_difference_in_changes_between_members_as_percent_of_their_mean_size": 27.1}, "one-shot HSE06 against r²SCAN+rVV10": {"on_each_member's_sign": {"agree": 3, "disagree": 0}, "on_each_pair's_order": {"agree": 3, "disagree": 0}, "mean_difference": -177.0, "mean_absolute_difference_as_percent_of_the_mean_size": 15.1, "mean_absolute_difference_in_changes_between_members_as_percent_of_their_mean_size": 20.1}, "HSE06 against r²SCAN+rVV10": {"on_each_member's_sign": {"agree": 3, "disagree": 0}, "on_each_pair's_order": {"agree": 3, "disagree": 0}, "mean_difference": -178.0, "mean_absolute_difference_as_percent_of_the_mean_size": 15.2, "mean_absolute_difference_in_changes_between_members_as_percent_of_their_mean_size": 23.9}}}, {"quantity": "the film's gap, in eV", "methods_and_checks": ["Single points, in VASP unless another code is named, on r²SCAN+rVV10 structures that the learned potential PET-MAD searched, at 0 K with static nuclei. One-shot HSE06 is HSE06's energy and levels on r²SCAN+rVV10's orbitals, without self-consistency. The crystals' ionisation energies in HSE06, one-shot or self-consistent, against 9 from photoemission on oxides and GaN: 7% off on average (our mark is 10%), and 3 are too large in size; the changes between them are 71% off (mark 50%), and 24 of 27 go the right way. This missed our marks. A search with twice the effort, from another seed, found a lower form, by over 0.02 J/m², in 3 of 34 films with an ending or moved ions that keep their phase. The largest gain was 0.09 J/m², or 8% of their mean surface energy. The records give the forms so found, but a film with no such start may have missed as much. One-shot gaps are wider than self-consistent ones by 10% in TiO2, 32% in CeO2, and within 5% of them in our other compounds that had both."], "members": [{"member": "HfO2", "r²SCAN+rVV10": 3.75, "one-shot HSE06": 4.54, "HSE06": 4.46}, {"member": "ZrO2", "r²SCAN+rVV10": 3.25, "one-shot HSE06": 4.16, "HSE06": 4.1}, {"member": "Hf0.5Zr0.5O2", "r²SCAN+rVV10": 3.06, "one-shot HSE06": 3.96, "HSE06": 3.88}], "agreement": {"margin": 0.05, "all methods": {"on_each_member's_sign": {"agree": 3, "disagree": 0}, "on_each_pair's_order": {"agree": 3, "disagree": 0}}, "one-shot HSE06 against r²SCAN+rVV10": {"on_each_member's_sign": {"agree": 3, "disagree": 0}, "on_each_pair's_order": {"agree": 3, "disagree": 0}, "mean_difference": 0.867, "mean_absolute_difference_as_percent_of_the_mean_size": 25.8, "mean_absolute_difference_in_changes_between_members_as_percent_of_their_mean_size": 17.4}, "HSE06 against r²SCAN+rVV10": {"on_each_member's_sign": {"agree": 3, "disagree": 0}, "on_each_pair's_order": {"agree": 3, "disagree": 0}, "mean_difference": 0.793, "mean_absolute_difference_as_percent_of_the_mean_size": 23.7, "mean_absolute_difference_in_changes_between_members_as_percent_of_their_mean_size": 20.3}}}, {"quantity": "the crystal's ionisation energy through the film's faces, as their mean, in eV", "methods_and_checks": ["Single points, in VASP unless another code is named, on r²SCAN+rVV10 structures that the learned potential PET-MAD searched, at 0 K with static nuclei. One-shot HSE06 is HSE06's energy and levels on r²SCAN+rVV10's orbitals, without self-consistency. The crystals' ionisation energies in HSE06, one-shot or self-consistent, against 9 from photoemission on oxides and GaN: 7% off on average (our mark is 10%), and 3 are too large in size; the changes between them are 71% off (mark 50%), and 24 of 27 go the right way. This missed our marks. A search with twice the effort, from another seed, found a lower form, by over 0.02 J/m², in 3 of 34 films with an ending or moved ions that keep their phase. The largest gain was 0.09 J/m², or 8% of their mean surface energy. The records give the forms so found, but a film with no such start may have missed as much. One-shot gaps are wider than self-consistent ones by 10% in TiO2, 32% in CeO2, and within 5% of them in our other compounds that had both."], "members": [{"member": "HfO2", "r²SCAN+rVV10": 6.26, "one-shot HSE06": 7.0, "HSE06": 6.89}, {"member": "ZrO2", "r²SCAN+rVV10": 5.89, "one-shot HSE06": 6.62, "HSE06": 6.5}, {"member": "Hf0.5Zr0.5O2", "r²SCAN+rVV10": 5.97, "one-shot HSE06": 6.7, "HSE06": 6.59}], "agreement": {"margin": 0.05, "all methods": {"on_each_member's_sign": {"agree": 3, "disagree": 0}, "on_each_pair's_order": {"agree": 3, "disagree": 0}}, "one-shot HSE06 against r²SCAN+rVV10": {"on_each_member's_sign": {"agree": 3, "disagree": 0}, "on_each_pair's_order": {"agree": 3, "disagree": 0}, "mean_difference": 0.733, "mean_absolute_difference_as_percent_of_the_mean_size": 12.1, "mean_absolute_difference_in_changes_between_members_as_percent_of_their_mean_size": 2.7}, "HSE06 against r²SCAN+rVV10": {"on_each_member's_sign": {"agree": 3, "disagree": 0}, "on_each_pair's_order": {"agree": 3, "disagree": 0}, "mean_difference": 0.62, "mean_absolute_difference_as_percent_of_the_mean_size": 10.3, "mean_absolute_difference_in_changes_between_members_as_percent_of_their_mean_size": 5.4}}}, {"quantity": "the energy of the change from the bare film, against free NH3 and H2O at 0 K, in eV for each (3 O replaced by 2 N)", "methods_and_checks": ["Single points, in VASP unless another code is named, on r²SCAN+rVV10 structures that the learned potential PET-MAD searched, at 0 K with static nuclei. One-shot HSE06 is HSE06's energy and levels on r²SCAN+rVV10's orbitals, without self-consistency. It hasn't been checked against measurements. A search with twice the effort, from another seed, found a lower form, by over 0.02 J/m², in 3 of 34 films with an ending or moved ions that keep their phase. The largest gain was 0.09 J/m², or 8% of their mean surface energy. The records give the forms so found, but a film with no such start may have missed as much."], "members": [{"member": "HfO2", "r²SCAN+rVV10": 5.155, "r²SCAN": 5.058, "PBEsol": 4.615, "LDA": 5.043, "one-shot HSE06": 4.61, "HSE06": 4.609}, {"member": "ZrO2", "r²SCAN+rVV10": 5.006, "r²SCAN": 4.889, "PBEsol": 4.443, "LDA": 4.964, "one-shot HSE06": 4.472, "HSE06": 4.481}, {"member": "Hf0.5Zr0.5O2", "r²SCAN+rVV10": 5.068, "r²SCAN": 4.943, "PBEsol": 4.476, "LDA": 5.0, "one-shot HSE06": 4.484, "HSE06": 4.487}], "agreement": {"margin": 0.03, "all methods": {"on_each_member's_sign": {"agree": 3, "disagree": 0}, "on_each_pair's_order": {"agree": 2, "disagree": 0, "too_close_to_tell": 1}}, "r²SCAN against r²SCAN+rVV10": {"on_each_member's_sign": {"agree": 3, "disagree": 0}, "on_each_pair's_order": {"agree": 3, "disagree": 0}, "mean_difference": -0.113, "mean_absolute_difference_as_percent_of_the_mean_size": 2.2, "mean_absolute_difference_in_changes_between_members_as_percent_of_their_mean_size": 18.8}, "PBEsol against r²SCAN+rVV10": {"on_each_member's_sign": {"agree": 3, "disagree": 0}, "on_each_pair's_order": {"agree": 3, "disagree": 0}, "mean_difference": -0.565, "mean_absolute_difference_as_percent_of_the_mean_size": 11.1, "mean_absolute_difference_in_changes_between_members_as_percent_of_their_mean_size": 34.9}, "LDA against r²SCAN+rVV10": {"on_each_member's_sign": {"agree": 3, "disagree": 0}, "on_each_pair's_order": {"agree": 3, "disagree": 0}, "mean_difference": -0.074, "mean_absolute_difference_as_percent_of_the_mean_size": 1.5, "mean_absolute_difference_in_changes_between_members_as_percent_of_their_mean_size": 47.0}, "one-shot HSE06 against r²SCAN+rVV10": {"on_each_member's_sign": {"agree": 3, "disagree": 0}, "on_each_pair's_order": {"agree": 2, "disagree": 0, "too_close_to_tell": 1}, "mean_difference": -0.554, "mean_absolute_difference_as_percent_of_the_mean_size": 10.9, "mean_absolute_difference_in_changes_between_members_as_percent_of_their_mean_size": 33.6}, "HSE06 against r²SCAN+rVV10": {"on_each_member's_sign": {"agree": 3, "disagree": 0}, "on_each_pair's_order": {"agree": 2, "disagree": 0, "too_close_to_tell": 1}, "mean_difference": -0.551, "mean_absolute_difference_as_percent_of_the_mean_size": 10.8, "mean_absolute_difference_in_changes_between_members_as_percent_of_their_mean_size": 37.6}}}, {"quantity": "the mean surface stress, in N/m", "methods_and_checks": ["Single points, in VASP unless another code is named, on r²SCAN+rVV10 structures that the learned potential PET-MAD searched, at 0 K with static nuclei. One-shot HSE06 is HSE06's energy and levels on r²SCAN+rVV10's orbitals, without self-consistency. It hasn't been checked against measurements. A search with twice the effort, from another seed, found a lower form, by over 0.02 J/m², in 3 of 34 films with an ending or moved ions that keep their phase. The largest gain was 0.09 J/m², or 8% of their mean surface energy. The records give the forms so found, but a film with no such start may have missed as much."], "members": [{"member": "HfO2", "r²SCAN+rVV10": 0.26}, {"member": "ZrO2", "r²SCAN+rVV10": 0.87}, {"member": "Hf0.5Zr0.5O2", "r²SCAN+rVV10": 1.05}]}]}